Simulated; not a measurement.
{"material": "amorphous Zr₀.₉Zn₀.₁O₁.₃₈N₀.₃₅ on Si", "family": "amorphous insulators on silicon, germanium and other cubic channels", "design": {"channel": "Si", "host": "Zr", "guest": "Zn", "share": 0.1, "nitrogen": 0.2}, "what": "one cell of amorphous Zr₀.₉Zn₀.₁O₁.₃₈N₀.₃₅", "formula": "Zn4Zr36N14O55", "method": "Quenched from the melt with the learned potential PET-MAD, which also gave the vibrations, and relaxed with its cell in r²SCAN (our DFT code). The gap with vibrations is from one snapshot, so its difference from the gap at rest is noisy. A gap is at Γ. It passes over one filled level for every 20 anions, and up to as many empty ones that are spread over fewer than ten atoms. The optical permittivity is from r²SCAN in VASP.", "check_against_measurements": {"summary": "This method failed its check, against internal photoemission from one group on 12 channels and photoemission from seven groups on silicon. Between channels, a change in the insulator's conduction edge over the channel's valence edge was 0.68 eV off (root mean square), where 0.5 was allowed and predicting no change gives 0.70. A change of insulator was 0.69 eV off for electrons, against 0.64, and 0.87 for holes, against 0.92. Without silica, both were about twice as far off as predicting no change. Against internal photoemission, the conduction edges of insulators other than silica lay 0.5 eV too low on silicon, on average, and 0.5 eV too high on germanium. Barriers for holes were 0.7 eV too high on average, and Al₂O₃'s and HfO₂'s on silicon 0.9 to 2.3 eV too high. Nine of the alloy channels weren't compared, SiGe among them. The channel's gap, which the barrier for electrons subtracts, is unchecked, as are the density, the permittivity and the bonds.", "properties": {}}, "caveats": ["By our own rule, a cell is partly crystallised if its cations' strongest Bragg peak is over half a perfect crystal's. Glassy ones have 0.15 to 0.4 of it, and some lie between.", "The hybrid's gaps of these glasses can miss those of real films by about 2 eV either way. Silica's is 9.9 eV against a measured 8.9 (Afanas'ev and Stesmans, 2000)."], "quench_ps": 13.8, "partly_crystallised": false, "density_g_cm3": 5.432, "optical_permittivity_zz": 5.195, "gap_ev": {"r2scan": 3.367, "hse06": 4.202, "dielectric_dependent_pbe0": 4.493, "dielectric_dependent_pbe0_with_vibrations": 4.26}, "cations": {"Zn": {"anions_around": 4.25, "median_bond_angstrom": 2.021}, "Zr": {"anions_around": 6.056, "median_bond_angstrom": 2.132}}, "largest_force_left_ev_angstrom": 0.045, "structure_from_learned_potential": {"lattice_angstrom": [[11.268, 0.0, 0.0], [0.0, 11.268, 0.0], [0.0, 0.0, 11.268]], "sites_fractional": [["Zr", 0.022, 0.8005, 0.7756], ["O", 0.1844, 0.9405, 0.4561], ["N", 0.4759, 0.0667, 0.4114], ["Zr", 0.1488, 0.0493, 0.6073], ["Zr", 0.3541, 0.5812, 0.4215], ["Zr", 0.4667, 0.7762, 0.9806], ["O", 0.3247, 0.947, 0.2516], ["Zr", 0.9914, 0.2879, 0.6669], ["Zr", 0.4038, 0.2338, 0.418], ["O", 0.9745, 0.1223, 0.5738], ["Zr", 0.6009, 0.3254, 0.0521], ["N", 0.3106, 0.1991, 0.2416], ["O", 0.6036, 0.1091, 0.7662], ["Zr", 0.3664, 0.3932, 0.6695], ["Zr", 0.0177, 0.0681, 0.08], ["Zr", 0.4118, 0.8867, 0.4154], ["Zr", 0.9631, 0.276, 0.2965], ["O", 0.5197, 0.795, 0.8055], ["Zr", 0.54, 0.0622, 0.5957], ["O", 0.2667, 0.9823, 0.7373], ["O", 0.6193, 0.7488, 0.0652], ["O", 0.03, 0.9052, 0.6236], ["O", 0.8766, 0.959, 0.1126], ["Zr", 0.1878, 0.2567, 0.8836], ["O", 0.1731, 0.6372, 0.1028], ["O", 0.319, 0.5239, 0.25], ["Zn", 0.6054, 0.5879, 0.5787], ["O", 0.9914, 0.3409, 0.4774], ["O", 0.9772, 0.667, 0.5757], ["N", 0.5601, 0.2939, 0.3497], ["N", 0.1849, 0.7433, 0.6612], ["O", 0.3926, 0.9507, 0.0134], ["O", 0.9009, 0.8673, 0.4224], ["O", 0.9332, 0.123, 0.9301], ["Zr", 0.7668, 0.0911, 0.8589], ["O", 0.4814, 0.1874, 0.0214], ["O", 0.8065, 0.4674, 0.8984], ["N", 0.9238, 0.4624, 0.6781], ["O", 0.5383, 0.446, 0.6745], ["Zr", 0.7427, 0.4199, 0.7262], ["O", 0.4434, 0.3974, 0.1177], ["O", 0.8222, 0.256, 0.7635], ["N", 0.023, 0.1046, 0.2796], ["Zr", 0.1122, 0.7649, 0.4919], ["Zr", 0.7201, 0.7779, 0.4226], ["O", 0.3379, 0.4017, 0.484], ["N", 0.3022, 0.5506, 0.755], ["Zr", 0.2424, 0.9522, 0.9038], ["O", 0.8284, 0.9679, 0.7425], ["Zn", 0.1583, 0.3882, 0.4606], ["O", 0.1113, 0.9121, 0.1681], ["O", 0.4432, 0.2164, 0.6], ["Zn", 0.5294, 0.5354, 0.8394], ["O", 0.4414, 0.9043, 0.5939], ["O", 0.8915, 0.4833, 0.3172], ["Zr", 0.4319, 0.0701, 0.1498], ["N", 0.4368, 0.5938, 0.9722], ["O", 0.0723, 0.9059, 0.9069], ["O", 0.591, 0.3716, 0.8837], ["O", 0.1178, 0.3945, 0.2724], ["N", 0.7047, 0.0673, 0.5062], ["O", 0.9299, 0.6984, 0.1155], ["Zr", 0.9453, 0.8397, 0.2379], ["O", 0.9897, 0.2458, 0.1113], ["O", 0.2913, 0.7723, 0.8908], ["O", 0.1692, 0.5673, 0.4908], ["O", 0.6551, 0.4678, 0.1613], ["O", 0.4418, 0.6506, 0.5682], ["Zr", 0.7006, 0.9037, 0.109], ["Zr", 0.8905, 0.5164, 0.5045], ["Zr", 0.6541, 0.1364, 0.3428], ["Zr", 0.9159, 0.6028, 0.9539], ["N", 0.0704, 0.6297, 0.8522], ["O", 0.5239, 0.5457, 0.3446], ["Zr", 0.6803, 0.4354, 0.3465], ["Zr", 0.7024, 0.8022, 0.7743], ["O", 0.673, 0.615, 0.7475], ["Zr", 0.3575, 0.7424, 0.701], ["O", 0.0356, 0.3407, 0.8524], ["Zr", 0.0206, 0.5535, 0.2018], ["O", 0.7858, 0.2649, 0.2982], ["O", 0.1644, 0.3782, 0.6524], ["O", 0.7403, 0.222, 0.0028], ["Zr", 0.9006, 0.3195, 0.9682], ["Zr", 0.1911, 0.0675, 0.3218], ["O", 0.1886, 0.1114, 0.9928], ["Zr", 0.4883, 0.5669, 0.1637], ["O", 0.7189, 0.8326, 0.5999], ["N", 0.969, 0.4679, 0.0622], ["O", 0.7672, 0.8074, 0.2491], ["O", 0.5552, 0.806, 0.3726], ["O", 0.8597, 0.7484, 0.8433], ["O", 0.2136, 0.1677, 0.4758], ["O", 0.2253, 0.4006, 0.9993], ["Zr", 0.2727, 0.3665, 0.1699], ["O", 0.3472, 0.2799, 0.8102], ["O", 0.065, 0.7186, 0.3088], ["O", 0.1231, 0.1676, 0.7401], ["Zr", 0.8582, 0.985, 0.5643], ["Zr", 0.1153, 0.557, 0.6816], ["Zn", 0.4994, 0.2137, 0.8471], ["N", 0.606, 0.0344, 0.1896], ["N", 0.2857, 0.7466, 0.3873], ["O", 0.6947, 0.9366, 0.9281], ["Zr", 0.2475, 0.585, 0.9377], ["O", 0.3991, 0.7346, 0.1548], ["N", 0.729, 0.6057, 0.4533], ["O", 0.7443, 0.3999, 0.5381], ["Zr", 0.2343, 0.7734, 0.2132]]}, "structure_after_r2scan": {"lattice_angstrom": [[11.166, -0.546, 0.475], [-0.546, 11.304, -0.076], [0.475, -0.076, 11.24]], "sites_fractional": [["Zr", 0.0322, 0.7914, 0.7975], ["O", 0.2115, 0.953, 0.4716], ["N", 0.4858, 0.0914, 0.4065], ["Zr", 0.1498, 0.0483, 0.6222], ["Zr", 0.343, 0.5934, 0.4128], ["Zr", 0.4849, 0.8037, 0.9632], ["O", 0.3243, 0.964, 0.2519], ["Zr", 0.9893, 0.2664, 0.679], ["Zr", 0.4271, 0.256, 0.4091], ["O", 0.9829, 0.1086, 0.5779], ["Zr", 0.6089, 0.3562, 0.0209], ["N", 0.3255, 0.2121, 0.2479], ["O", 0.5852, 0.1117, 0.7697], ["Zr", 0.347, 0.3863, 0.666], ["Zr", 0.016, 0.0456, 0.0836], ["Zr", 0.405, 0.9054, 0.4235], ["Zr", 0.9761, 0.2712, 0.2907], ["O", 0.5306, 0.7631, 0.7813], ["Zr", 0.556, 0.0916, 0.5871], ["O", 0.2736, 0.0058, 0.7369], ["O", 0.6172, 0.7456, 0.0768], ["O", 0.0326, 0.8958, 0.6461], ["O", 0.8647, 0.9355, 0.1493], ["Zr", 0.1623, 0.2541, 0.9094], ["O", 0.171, 0.6447, 0.1059], ["O", 0.3284, 0.5357, 0.2425], ["Zn", 0.6313, 0.5297, 0.5931], ["O", 0.9806, 0.3274, 0.4725], ["O", 0.9738, 0.6475, 0.5743], ["N", 0.5963, 0.3148, 0.3265], ["N", 0.1906, 0.7367, 0.6563], ["O", 0.4057, 0.9645, 0.0013], ["O", 0.9582, 0.8809, 0.4312], ["O", 0.8961, 0.096, 0.962], ["Zr", 0.7375, 0.0734, 0.8686], ["O", 0.4741, 0.2088, 0.0179], ["O", 0.7883, 0.4351, 0.9337], ["N", 0.9307, 0.4441, 0.6842], ["O", 0.4786, 0.5201, 0.6713], ["Zr", 0.7586, 0.3947, 0.7536], ["O", 0.4575, 0.4177, 0.1074], ["O", 0.8172, 0.227, 0.7601], ["N", 0.0375, 0.1111, 0.272], ["Zr", 0.1062, 0.7716, 0.4989], ["Zr", 0.6355, 0.7315, 0.4417], ["O", 0.35, 0.4128, 0.4749], ["N", 0.2744, 0.5467, 0.76], ["Zr", 0.2579, 0.9575, 0.9002], ["O", 0.8013, 0.9671, 0.7302], ["Zn", 0.1611, 0.3672, 0.466], ["O", 0.1046, 0.9055, 0.1774], ["O", 0.4582, 0.2483, 0.5946], ["Zn", 0.533, 0.5473, 0.8358], ["O", 0.4655, 0.933, 0.5863], ["O", 0.8825, 0.4654, 0.3221], ["Zr", 0.443, 0.083, 0.142], ["N", 0.4337, 0.6091, 0.9646], ["O", 0.0797, 0.9024, 0.9277], ["O", 0.577, 0.3762, 0.8499], ["O", 0.1222, 0.4004, 0.2651], ["N", 0.7232, 0.0777, 0.48], ["O", 0.9184, 0.6772, 0.1377], ["Zr", 0.9416, 0.8199, 0.2602], ["O", 0.0431, 0.2347, 0.08], ["O", 0.3055, 0.7796, 0.8792], ["O", 0.1714, 0.5498, 0.4898], ["O", 0.6687, 0.5083, 0.1281], ["O", 0.4501, 0.7028, 0.5244], ["Zr", 0.6798, 0.8797, 0.1788], ["Zr", 0.8835, 0.4941, 0.5113], ["Zr", 0.6704, 0.1489, 0.3181], ["Zr", 0.8983, 0.5871, 0.9787], ["N", 0.0566, 0.6228, 0.866], ["O", 0.5425, 0.5939, 0.3239], ["Zr", 0.69, 0.4783, 0.3037], ["Zr", 0.7157, 0.7881, 0.7632], ["O", 0.6987, 0.5923, 0.7517], ["Zr", 0.3632, 0.7088, 0.6991], ["O", 0.0138, 0.3252, 0.8664], ["Zr", 0.0282, 0.5489, 0.2071], ["O", 0.821, 0.2378, 0.2147], ["O", 0.1595, 0.3724, 0.6496], ["O", 0.7119, 0.2193, 0.9913], ["Zr", 0.8909, 0.2919, 0.0093], ["Zr", 0.1962, 0.0785, 0.3302], ["O", 0.1966, 0.1007, 0.9942], ["Zr", 0.4948, 0.5982, 0.1393], ["O", 0.7235, 0.8135, 0.5802], ["N", 0.962, 0.4573, 0.074], ["O", 0.7598, 0.7894, 0.3058], ["O", 0.5514, 0.8476, 0.332], ["O", 0.8588, 0.7485, 0.8566], ["O", 0.2168, 0.1837, 0.4818], ["O", 0.2301, 0.4072, 0.0037], ["Zr", 0.2856, 0.3688, 0.1662], ["O", 0.3277, 0.281, 0.8125], ["O", 0.0607, 0.7058, 0.3184], ["O", 0.1092, 0.1629, 0.7566], ["Zr", 0.8508, 0.9777, 0.5486], ["Zr", 0.1047, 0.5513, 0.6846], ["Zn", 0.4733, 0.2142, 0.8419], ["N", 0.6111, 0.042, 0.1764], ["N", 0.2787, 0.7559, 0.3807], ["O", 0.6556, 0.908, 0.9161], ["Zr", 0.2432, 0.585, 0.9414], ["O", 0.3982, 0.7599, 0.1352], ["N", 0.7301, 0.5849, 0.4557], ["O", 0.7261, 0.3896, 0.5809], ["Zr", 0.2355, 0.7874, 0.2122]]}, "run_times": ["r²SCAN and HSE06 on the channel's crystal in our DFT code (8 atoms): 26 s on 16 vCPUs (Intel Xeon).", "melt, quench and vibrations of the glass with PET-MAD, 6 runs (109 atoms): 1,376 to 2,894 s each on 4 vCPUs (AMD EPYC, Intel Xeon).", "r²SCAN relaxation of the glass in our DFT code, 6 runs (109 atoms): 301 to 935 s each on 16 vCPUs (Intel Xeon).", "levels of the glass in our DFT code, once with HSE06 and twice with dielectric-dependent PBE0, 6 runs (109 atoms): 356 to 609 s each on 16 vCPUs (AMD EPYC, Intel Xeon).", "melt and quench of the insulator on the channel with PET-MAD, 10 runs (217 atoms): 584 to 1,209 s each on 16 vCPUs (AMD EPYC, Intel Xeon).", "r²SCAN relaxation of the stack in our DFT code, 10 runs (217 atoms): 123 to 539 s each on 16 vCPUs (Intel Xeon)."]}